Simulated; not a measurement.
{"formula": "Sc6NiRu2", "space_group": "Fmmm", "property": "electric field gradients and quadrupole couplings", "method": {"name": "r²SCAN", "program": "our DFT code", "known_error": "In our tests on 74 crystals, none a known magnet or with a U, 83 quadrupole couplings lay typically 10% from the measured ones, but small ones can be far off, and in four salts with nearly degenerate d orbitals Fe's Mössbauer splittings were mostly 1.6 to 3 times too large."}, "notes": ["The gradients are for atoms at rest. Vzz is the tensor's principal value of largest size. A coupling is the size of eQVzz/h, for the isotope's tabulated quadrupole moment Q (Stone, IAEA, INDC(NDS)-0833, 2021). A site's number counts its element's sites in the structure's order.", "The gradient at Ni is less sure than the known error says. In our repeats of gradients over 0.3 × 10²¹ V/m² that passed our other checks, our DFT code's and VASP's sizes differed by over a quarter at 17 of 48 sites of Ni and 12 of 44 of Ir, against 4% of all others.", "The gradients are those of the magnetic state, whose order, uneven filling of the orbitals or slight distortion can give a site a gradient or an asymmetry that the structure's symmetry forbids. Where it makes a site's atoms differ, the largest is given. An NQR line leaves out the hyperfine field of that order, which would split it.", "The remaining notes are on the crystal's structure and ground state.", "r²SCAN can give a metal moments that are too large, or that the real one lacks, and can choose the wrong order."], "caution": "Some of these results are doubtful; see the notes after them.", "structure": {"cell": {"a": 4.533, "b": 11.455, "c": 13.603}, "sites": [["Sc", "8h", 0, 0.3656, 0], ["Sc", "16m", 0, 0.1342, 0.1667], ["Ni", "4a", 0, 0, 0], ["Ru", "8i", 0, 0, 0.3347]], "relaxed_in": "r²SCAN", "starting_structure": "a calculated one from the Alexandria database"}, "values": {"sites": {"Sc1": {"Vzz_1e21_V_per_m2": 0.64, "asymmetry": 0.39, "Vzz_axis": "along a", "isotope": "45Sc", "quadrupole_coupling_size_MHz": 3.41, "highest_NQR_line_MHz": 0.72}, "Sc2": {"Vzz_1e21_V_per_m2": 0.61, "asymmetry": 0.72, "Vzz_axis": "at 36° to its shortest bond (to Ni)", "isotope": "45Sc", "quadrupole_coupling_size_MHz": 3.25, "highest_NQR_line_MHz": 0.657}, "Ni": {"Vzz_1e21_V_per_m2": 0.14, "asymmetry": 0.71, "isotope": "61Ni", "quadrupole_coupling_size_MHz": 0.533, "highest_NQR_line_MHz": 0.288}, "Ru": {"Vzz_1e21_V_per_m2": 3.63, "asymmetry": 0.08, "isotope": "101Ru", "quadrupole_coupling_size_MHz": 40.4, "highest_NQR_line_MHz": 12.1}}}, "ground_state": {"method": "r²SCAN", "program": "our DFT code", "energy_above_hull_meV_per_atom": 38, "magnetic_order": "ferromagnetic"}, "notes_on_the_results": {"notes": ["At Ni and Ru, a coarser mesh of k-points may change the gradient by up to a quarter, or by 0.04 × 10²¹ V/m² where it is small."]}, "run_times": {"this_property": ["Our DFT code, r²SCAN single point with electric field gradients, 2 runs (9 atoms, spin-polarised): 60 s (1,029 k-points) and 2.0 min (2,187 k-points) on 16 vCPUs (AMD EPYC)."]}}